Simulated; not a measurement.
{"formula": "Ra2OsO6", "space_group": "Fm-3m", "property": "relaxed structure and formation energy", "method": {"name": "r²SCAN", "program": "dft", "known_error": "On oxides and halides in our tests, it missed measured formation enthalpies by 0.07 eV per atom and volumes by 1% on average."}, "notes": ["A learned potential took the relaxation's first steps, and DFT finished it. No distortion of lower symmetry was looked for, except any that an order of spins or orbitals brings, so the crystal may be unstable against one.", "The values with spin–orbit coupling rest on a further run, with no atom moved. All the others leave it out.", "The hull is built from a list of measured and predicted phases of these elements, in the same method. Most of those were relaxed by a learned potential and then loosely by DFT, which in a few left the potential's cell as it was.", "In our tests the cohesive energies of 22 transition metals missed by 0.4 eV per atom on average, and a compound carries its elements' errors in proportion.", "The formation energy is relative to bcc Ra, hcp Os and O₂ molecules.", "Our list of phases has no other structure of this formula, so none was compared.", "Nearly all the compounds of Ra from which the hull is built are copies of like elements' compounds, so a missing competing phase is likelier than usual.", "Radium has no stable isotope, so this crystal is radioactive.", "The gap in r²SCAN is typically 20 to 30% too narrow, by our tests."], "values": {"formation_energy_eV_per_atom": -2.037, "energy_above_hull_meV_per_atom": 0, "cohesive_energy_eV_per_atom": 5.16, "band_gap_eV": 1.46, "gap_is_direct": false, "least_direct_gap_eV": 1.48, "density_g_per_cm3": 8.27, "volume_Å3_per_atom": 16.46, "magnetic_order": "none", "formation_energy_with_spin_orbit_eV_per_atom": -2.037, "band_gap_with_spin_orbit_eV": 1.43, "least_direct_gap_with_spin_orbit_eV": 1.45, "dimensions_of_bonding": 3, "is_polar": false, "nearest_neighbours_Å": {"Os–O": 1.85, "Ra–O": 2.98}, "neighbours": {"Ra": "12 O at 2.98 Å [RaO₁₂ cuboctahedron]", "Os": "6 O at 1.85 Å [OsO₆ octahedron]", "O": "1 Os at 1.85 Å and 4 Ra at 2.98 Å"}, "shortest_distances_of_other_pairs_Å": {"Ra–Os": 3.64}, "lowest_mixture_of_other_formulas": [{"formula": "Ra3OsO7", "space_group": "P4/mbm", "share_of_atoms": 0.611, "formation_energy_eV_per_atom": -2.148, "structure_is_by_analogy": true}, {"formula": "RaOsO5", "space_group": "Imm2", "share_of_atoms": 0.389, "formation_energy_eV_per_atom": -1.65, "structure_is_by_analogy": true}], "energy_above_that_mixture_meV_per_atom": -83}, "structure": {"cell": {"a": 8.4}, "sites": [["Ra", "8c", 0.25, 0.25, 0.25], ["Os", "4a", 0, 0, 0], ["O", "24e", 0.2202, 0, 0]], "relaxed_in": "r²SCAN", "before_relaxation": {"source": "a guess, made by putting other elements into another crystal's structure, with its cell estimated from like compounds, by learned potentials and a fit to DFT's volumes", "space_group": "Fm-3m", "cell": {"a": 8.354}, "sites": [["Ra", "8c", 0.25, 0.25, 0.25], ["Os", "4a", 0, 0, 0], ["O", "24e", 0.2241, 0, 0]]}}, "notes_on_the_results": {"notes": ["Through its 12 O, Ra shares faces with 6 Ra and 4 Os, and corners with 12 Ra. Through its 6 O, Os shares faces with 8 Ra.", "The relaxed crystal is itself among the listed phases, one built by analogy with a form of Ba₂OsO₆.", "No moments survive from a start with parallel spins.", "The band gap is indirect, from Γ to X. The least direct gap lies at X."]}, "run_times": {"relaxation_and_ground_state": ["The learned potential PET-MAD, first guess at the structure, which DFT may not use (9 atoms): 12 s on 4 vCPUs (AMD EPYC).", "r²SCAN single point, 3 runs (9 atoms): from 5 s (4×4×4 k-mesh) to 15 s (4×4×4 k-mesh, spin-polarised) on 4 vCPUs (Intel Xeon), summing to 31 s.", "r²SCAN relaxation (9 atoms, 4×4×4 k-mesh, 6 steps): 26 s on 4 vCPUs (Intel Xeon).", "r²SCAN single point with band energies, 3 runs (9 atoms, 4×4×4 k-mesh): from 4 s (bands at 12 k-points) to 11 s (bands at 33 k-points) on 4 vCPUs (Intel Xeon), summing to 23 s.", "r²SCAN+SOC single point with band energies (9 atoms, 4×4×4 k-mesh, bands at 9 k-points): 46 s on 4 vCPUs (Intel Xeon).", "Together these used 9.2 vCPU-minutes."]}}